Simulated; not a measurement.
{"molecule": "Ni(CO)2(py)", "what": "The cross section and rate for the ionisation of dicarbonyl(pyridine)nickel by electrons, with its polarisability, in the gas", "formula": "C7H5NNiO2", "ligands": {"CO": "carbonyl", "py": "pyridine"}, "about": "Each species is calculated as one molecule in vacuum, in its lowest form found. Molecules are chosen to fill series, and some have never been made.", "series": ["The ions of Ni(CO)2L (L neutral), in the gas"], "method": {"structure": "The lowest form found of the neutral, a singlet, from starts that the learned potential OrbMol-v2 proposed. It was relaxed in ωB97X-D3(BJ), in PySCF.", "cross_section": "The binary-encounter-Bethe (BEB) model of Kim and Rudd (Phys. Rev. A 50, 3954), a formula with no fitted constant, on the binding and kinetic energies of Hartree–Fock orbitals from PySCF 2.15.1. Those are in def2-TZVP. The level with the largest share (95%) of the orbital that ωB97X-D3(BJ)'s ion lacks is moved to ωB97M-V's vertical ionisation energy, as is any that lies above that, and the others keep Hartree–Fock's energies, which are often too deep. The rates depend strongly on those levels, so they're rougher than the peak. It's the total over all the ions that a collision gives, but leaves out excitation followed by autoionisation. Orbitals of like energies are listed together. Atoms beyond Ne have that basis uncontracted, and SBKJC core potentials, after Huo and Kim (Chem. Phys. Lett. 319, 576). Ionisation from those cores is left out.", "on_G₀W₀'s_levels": "The same sum, on ωB97X-D3(BJ)'s orbitals in that basis, with their binding energies from PySCF's G₀W₀ (density-fitted, by analytic continuation), and with no level moved. Each estimates a band of the photoelectron spectrum, without spin–orbit coupling, though beyond about 20 eV a real band often breaks up into satellites. Levels that DFT puts deeper than 40 eV only keep DFT's energies, and are marked so. A level's make-up is Löwdin's, in the free atoms' orbitals.", "dipole_and_polarisability": "ωB97M-V without its VV10 term, in PySCF, with all electrons in x2c-TZVPPall and diffuse functions. The polarisability is the electronic part alone, from the dipole in small static fields."}, "checks_against_measurements": ["On 1 measured peak cross section of a transition metal's compound, BEB on Hartree–Fock's levels is off by 0.30 Å² (2.0%), but that is too few to judge. BEB on G₀W₀'s levels is off by 9.7%.", "The rates, and the cross sections away from the peak, aren't checked.", "On 23 measured first photoelectron bands of transition metals' compounds (mostly closed shells), G₀W₀ is off by a mean of 0.25 eV (2.6%) and at most 0.7 eV, which passes the limit of 5% that was set beforehand. Their deeper levels aren't checked.", "On 16 measured polarisabilities (of hydrides, halides, three metallocenes and OsO4), ωB97M-V is off by a mean of 0.31 Å³ (3.6%), which passes the limit of 6% that was set beforehand, as do its trends. It had no case like this one, so this counts as unchecked."], "doubts": ["Some of these results are doubtful; see the notes after them."], "vertical_ionisation_energy_eV": {"ωB97M-V": 6.7, "PBE0-D3(BJ)": 6.81, "r²SCAN-D4": 7.36, "B2GP-PLYP-D3(BJ)": 8.46}, "Hartree–Fock_orbitals_[binding_eV,kinetic_eV,electrons]": [[7.4, 132.0, 2], [10.1, 171.9, 2, "moved to the ionisation energy"], [10.3, 30.5, 2], [10.6, 204.3, 2], [10.9, 138.8, 2], [11.2, 207.6, 2], [11.9, 113.3, 2], [13.4, 54.3, 2], [15.0, 38.8, 2], [15.8, 30.3, 2], [16.1, 54.9, 4], [16.2, 60.0, 2], [16.5, 46.3, 2], [16.5, 53.8, 2], [16.5, 80.9, 2], [17.1, 33.1, 2], [17.3, 51.6, 2], [18.5, 35.0, 2], [18.9, 42.7, 2], [20.5, 31.6, 2], [20.7, 71.2, 2], [21.0, 63.3, 2], [24.2, 42.3, 4], [29.0, 43.8, 2], [30.5, 44.5, 2], [35.3, 49.2, 2], [39.7, 77.3, 4], [84.2, 125.6, 6], [130.1, 66.2, 2], [307.6, 436.0, 14], [425.0, 601.9, 2], [560.8, 794.4, 4]], "BEB_cross_section_Å²": {"8 eV": 0.169, "10 eV": 0.532, "12 eV": 1.18, "15 eV": 2.42, "20 eV": 5.48, "30 eV": 11.4, "50 eV": 17.3, "70 eV": 19.4, "100 eV": 19.9, "200 eV": 17.3, "500 eV": 11.1, "1000 eV": 6.98}, "its_peak": {"eV": 94, "Å²": 19.9}, "BEB_rate_coefficient_for_Maxwellian_electrons_m³_per_s": {"kT = 2 eV": {"value": 7.3e-16, "with_the_methods'_highest_and_lowest_ionisation_energies": [4e-16, 7.3e-16]}, "kT = 3 eV": {"value": 4.2e-15, "with_the_methods'_highest_and_lowest_ionisation_energies": [3e-15, 4.2e-15]}, "kT = 5 eV": {"value": 2.3e-14, "with_the_methods'_highest_and_lowest_ionisation_energies": [1.9e-14, 2.3e-14]}, "kT = 10 eV": {"value": 1.2e-13, "with_the_methods'_highest_and_lowest_ionisation_energies": [1.1e-13, 1.2e-13]}}, "on_G₀W₀'s_levels": {"G₀W₀_levels_[binding_eV,kinetic_eV,electrons,make-up]": [[6.9, 174.6, 2, "68% Ni 3d"], [7.1, 208.9, 4, "88% Ni 3d"], [7.2, 161.6, 2, "62% Ni 3d"], [7.5, 202.3, 2, "87% Ni 3d"], [10.4, 31.2, 2, "98% C 2p"], [11.3, 38.1, 2, "67% C 2p, 28% N 2p"], [11.9, 60.8, 2, "40% N 2p, 30% C 2p"], [13.7, 40.2, 2, "60% C 2p, 29% H 1s"], [13.8, 72.5, 2, "31% C 2s, 27% C 2p"], [14.5, 30.7, 2, "63% C 2p, 32% N 2p"], [14.6, 54.5, 2, "38% C 2p, 21% O 2p"], [14.8, 55.1, 8, "64% O 2p, 30% C 2p"], [15.3, 48.0, 2, "35% C 2p"], [15.6, 33.9, 2, "71% C 2p, 24% H 1s"], [16.9, 35.9, 2, "41% C 2p, 38% H 1s"], [16.9, 42.9, 2, "75% C 2p"], [17.9, 71.7, 2, "54% O 2p, 20% C 2s"], [18.1, 62.8, 2, "40% O 2p, 23% C 2s"], [18.5, 30.9, 2, "49% C 2p, 22% H 1s"], [21.3, 43.1, 4, "42% C 2p, 30% C 2s"], [24.9, 44.8, 2, "59% C 2s"], [26.0, 45.6, 2, "54% C 2s, 26% C 2p"], [29.9, 49.9, 2, "37% N 2s, 34% C 2s"], [33.7, 78.4, 4, "58% O 2s"], [72.1, 125.3, 6, "99% Ni 3p", "DFT's"], [112.9, 66.0, 2, "97% Ni 3s", "DFT's"], [281.3, 435.4, 14, "99% C 1s", "DFT's"], [393.7, 601.4, 2, "100% N 1s", "DFT's"], [524.3, 793.7, 4, "100% O 1s", "DFT's"]], "BEB_cross_section_Å²": {"8 eV": 0.298, "10 eV": 1.02, "12 eV": 1.93, "15 eV": 3.73, "20 eV": 8.18, "30 eV": 15.2, "50 eV": 21.8, "70 eV": 23.8, "100 eV": 24.1, "200 eV": 20.6, "500 eV": 13.1, "1000 eV": 8.22}, "its_peak": {"eV": 88, "Å²": 24.2}, "BEB_rate_coefficient_for_Maxwellian_electrons_m³_per_s": {"kT = 2 eV": 1.2e-15, "kT = 3 eV": 6.6e-15, "kT = 5 eV": 3.4e-14, "kT = 10 eV": 1.6e-13}, "agreement": "Its first level, at 6.88 eV, is 2% above ωB97M-V's vertical ionisation energy without its spin–orbit shift. Its peak is 22% above that on Hartree–Fock's levels, and its rate at kT = 3 eV is 59% above theirs."}, "in_ωB97M-V": {"dipole_moment_D": 6.99, "mean_polarisability_Å³": 18.5}, "atoms_in_ωB97X-D3(BJ)_Å": "Ni 0.000 0.000 0.000; C -0.643 0.955 -1.343; O -0.945 1.593 -2.249; C 1.750 -0.171 0.191; O 2.897 -0.213 0.216; C -2.584 -0.759 1.182; C -3.486 -1.356 2.058; C -2.989 -2.125 3.109; C -1.608 -2.264 3.241; C -0.781 -1.630 2.318; N -1.255 -0.890 1.305; H -2.927 -0.148 0.344; H -4.559 -1.216 1.912; H -3.669 -2.609 3.816; H -1.169 -2.856 4.047; H 0.306 -1.710 2.382", "notes_on_the_results": {"doubts": ["The double hybrid lies 1.10 eV outside the other functionals' range for the vertical ionisation energy. Either side may be wrong, as where one determinant describes a species badly."]}, "run_times": ["ωB97X-D3(BJ) relaxations of a neutral species, with its vibrations, and its single points in four functionals and with spin–orbit coupling, and its ions at that structure, its Hartree–Fock orbitals and its dipole in small fields, in PySCF (16 atoms): 1,564 s on 8 vCPUs (AMD EPYC).", "ωB97X-D3(BJ) single points of a neutral and its cation, with the neutral's Hartree–Fock orbitals and G0W0 levels, in PySCF (16 atoms): 259 s on 8 vCPUs (Intel Xeon)."]}